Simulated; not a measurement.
{"formula": "Ni4PdCu", "space_group": "C2/m", "property": "electric field gradients and quadrupole couplings", "method": {"name": "r²SCAN", "program": "our DFT code", "known_error": "In our tests on 74 crystals, none a known magnet or with a U, 83 quadrupole couplings lay typically 10% from the measured ones, but small ones can be far off, and in four salts with nearly degenerate d orbitals Fe's Mössbauer splittings were mostly 1.6 to 3 times too large."}, "notes": ["The gradients are for atoms at rest. Vzz is the tensor's principal value of largest size. A coupling is the size of eQVzz/h, for the isotope's tabulated quadrupole moment Q (Stone, IAEA, INDC(NDS)-0833, 2021). A site's number counts its element's sites in the structure's order.", "The gradient at Pd is what is left of large parts that cancel. In our repeats of gradients over 0.3 × 10²¹ V/m² that passed our other checks, our DFT code's and VASP's sizes differed by over a quarter at 3 of 36 sites of Pd and 12 of 55 of Pt.", "The gradients are those of the magnetic state, whose order, uneven filling of the orbitals or slight distortion can give a site a gradient or an asymmetry that the structure's symmetry forbids. Where it makes a site's atoms differ, the largest is given. An NQR line leaves out the hyperfine field of that order, which would split it.", "The remaining notes are on the crystal's structure and ground state.", "r²SCAN can give a metal moments that are too large, or that the real one lacks, and can choose the wrong order."], "caution": "Some of these results are doubtful; see the notes after them.", "values": {"sites": {"Ni1": {"Vzz_1e21_V_per_m2": 0.06, "asymmetry": 0.9, "isotope": "61Ni", "quadrupole_coupling_size_MHz": 0.241, "highest_NQR_line_MHz": 0.136}, "Ni2": {"Vzz_1e21_V_per_m2": 1.74, "asymmetry": 0.16, "isotope": "61Ni", "quadrupole_coupling_size_MHz": 6.8, "highest_NQR_line_MHz": 3.42}, "Pd": {"Vzz_1e21_V_per_m2": -1.9, "asymmetry": 0.26, "isotope": "105Pd", "quadrupole_coupling_size_MHz": 30.4, "highest_NQR_line_MHz": 8.99}, "Cu": {"Vzz_1e21_V_per_m2": -1.1, "asymmetry": 0.24, "Vzz_axis": "at 77° to its shortest bond (to Ni)", "isotope": "63Cu", "quadrupole_coupling_size_MHz": 5.84, "highest_NQR_line_MHz": 2.95}}}, "structure": {"cell": {"a": 8.017, "b": 3.565, "c": 5.075, "beta": 108.18}, "sites": [["Ni", "4i", 0.3268, 0, 0.6593], ["Ni", "4i", 0.3322, 0, 0.1746], ["Pd", "2a", 0, 0, 0], ["Cu", "2c", 0, 0, 0.5]], "relaxed_in": "r²SCAN", "starting_structure": "a calculated one from the Alexandria database"}, "ground_state": {"method": "r²SCAN", "program": "our DFT code", "energy_above_hull_meV_per_atom": 91, "magnetic_order": "ferromagnetic"}, "notes_on_the_results": {"notes": ["By Löwdin's projections, Cu's d orbitals hold 9.75 electrons, and dxy + dx²−y² − (dxz + dyz)/2 − dz² is 0.00, with z along the axis of Vzz. These counts move charge from anions to cations, so they compare only between sites with like neighbours, and to about 0.03 electron. A positive imbalance makes Vzz more positive, but uneven p orbitals, which aren't counted, often outweigh it.", "The gradient at Ni1 and Ni2 is less sure than the known error says. In our repeats of gradients over 0.3 × 10²¹ V/m² that passed our other checks, our DFT code's and VASP's sizes differed by over a quarter at 17 of 48 sites of Ni and 12 of 44 of Ir, against 4% of all others.", "At Ni1, Ni2 and Pd, a coarser mesh of k-points may change the gradient by up to a quarter, or by 0.04 × 10²¹ V/m² where it is small.", "Where the asymmetry is near 1, Vzz's sign and axis say little."]}, "run_times": {"this_property": ["Our DFT code, r²SCAN single point with electric field gradients, 2 runs (6 atoms, spin-polarised): 54 s (2,800 k-points) and 2.8 min (6,480 k-points) on 16 vCPUs (AMD EPYC).", "Our DFT code, r²SCAN single point (6 atoms, 1,568 k-points, spin-polarised): 55 s on 16 vCPUs (AMD EPYC).", "Together these used 74 vCPU-minutes."]}}